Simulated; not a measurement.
{"formula": "CuCd(AsO4)(OH)", "space_group": "Pnma", "property": "effective masses", "method": {"name": "r²SCAN without spin–orbit coupling or phonons, as the bare bands' conductivity masses, averaged over each edge's carriers at 300 K", "program": "The DFT code and BoltzTraP2 26.3.1"}, "notes": ["A carrier's mass is the harmonic mean over directions.", "The distance to the next band is the least at one k-point, among the states within 0.1 eV of the edge.", "The moments are held in their order, which a real crystal may have lost at 300 K. Another order, even of nearly the same energy, can halve or double a heavy mass.", "The remaining notes are on the crystal's structure and ground state.", "r²SCAN can choose the wrong magnetic order, or give one to a crystal that really has none."], "caution": "Some of these results are doubtful; see the notes after them.", "values": {"electron_mass_mₑ": 7.5, "electron_masses_by_direction_mₑ": {"along c": 5.6, "along b": 7.5, "along a": 11}, "electron_density_of_states_mass_mₑ": 4.2, "effective_density_of_conduction_states_at_300_K_per_cm3": 2.1e+20, "distance_to_the_next_conduction_band_of_its_spin_eV": 0.0, "hole_mass_mₑ": 4.5, "hole_masses_by_direction_mₑ": {"along c": 3.4, "along a": 4.1, "along b": 8.2}, "hole_density_of_states_mass_mₑ": 4.1, "effective_density_of_valence_states_at_300_K_per_cm3": 2.1e+20, "distance_to_the_next_valence_band_of_its_spin_eV": 0.03}, "structure": {"cell": {"a": 7.394, "b": 5.876, "c": 9.113}, "sites": [["Cu", "4a", 0, 0, 0], ["Cd", "4c", 0.1237, 0.25, 0.3162], ["H", "4c", 0.2608, 0.25, 0.0275], ["As", "4c", 0.1307, 0.25, 0.659], ["O", "4c", 0.1372, 0.25, 0.0695], ["O", "4c", 0.3193, 0.25, 0.5462], ["O", "4c", 0.4655, 0.25, 0.9681], ["O", "8d", 0.1247, 0.0105, 0.762]], "relaxed_in": "r²SCAN", "starting_structure": "a measured one from the Crystallography Open Database"}, "ground_state": {"method": "r²SCAN", "program": "dft", "energy_above_hull_meV_per_atom": 0, "magnetic_order": "antiferromagnetic"}, "notes_on_the_results": {"notes": ["The gap of these bands, 1.26 eV, is well under HSE06's, 3.42, but HSE06 can overstate the gaps of such compounds, so either may be the nearer.", "The magnetic cell is twice as large as the crystal's primitive cell. That folds the bands, so the next band can be the same one, brought from another wavevector.", "The remaining notes are on the crystal's structure and ground state.", "Without a U, the gap in r²SCAN of a compound with moments on an open d shell can be several times too narrow."], "on_the_method": {"known_error": "We have no test on magnets or on bands as narrow as its electrons' and holes', whose masses depend strongly on the functional, and whose real carriers often hop as small polarons."}}, "run_times": {"this_property": ["r²SCAN single point with band energies, 7 runs (72 atoms, 48 k-points, spin-polarised): from 1.8 min (bands at 18 k-points) to 12 min (bands at 160 k-points) on 16 vCPUs (AMD EPYC), summing to 47 min.", "BoltzTraP2, band interpolation and Boltzmann transport (72 atoms, 20 bands, 170 irreducible k-points): 5 s on 4 vCPUs (AMD EPYC).", "Together these used 13 vCPU-hours."]}}